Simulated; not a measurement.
{"formula": "LaSnSb2", "space_group": "C222_1", "property": "plasma frequency and Fermi velocity", "method": {"name": "r²SCAN+rVV10", "program": "The DFT code and BoltzTraP2 26.3.1", "known_error": "In our tests on 28 metals, its plasma frequencies missed the measured ones by 13% in the median and were mostly too high, most of all in the magnets Fe and FeSn, at 1.7 and 2.6 times the measured."}, "notes": ["BoltzTraP2 interpolated the bands from 15504 irreducible k-points. The sums over the Fermi surface are at 300 K, without spin–orbit coupling. The plasma frequency is Drude's, unscreened. All electrons are taken to have one mean free path λ, which isn't calculated. Correlations that make electrons heavier are left out."], "caution": "Some of these results are doubtful; see the notes after them.", "values": {"plasma_frequency_eV": 3.22, "rms_fermi_velocity_1e5_m_per_s": 4.38, "resistivity_times_mean_free_path_1e-16_ohm_m2": 26.0, "lowest_plasma_frequency_eV": 1.56, "highest_plasma_frequency_eV": 4.08, "resistivity_times_mean_free_path_along_best_axis_1e-16_ohm_m2": 16.4, "resistivity_times_mean_free_path_along_worst_axis_1e-16_ohm_m2": 73.6}, "structure": {"cell": {"a": 4.52, "b": 23.266, "c": 4.522}, "sites": [["La", "4b", 0, 0.1422, 0.25], ["Sn", "4a", 0.2125, 0, 0], ["Sb", "4b", 0, 0.395, 0.25], ["Sb", "4b", 0, 0.75, 0.25]], "relaxed_in": "r²SCAN+rVV10", "starting_structure": "a calculated one, made by putting other elements into a structure from the Materials Project or the Crystallography Open Database and relaxing it with the learned potential PET-OMat"}, "ground_state": {"method": "r²SCAN+rVV10", "program": "dft", "energy_above_hull_meV_per_atom": 66, "magnetic_order": "none"}, "notes_on_the_results": {"notes": ["The plasma frequency is 4.08 eV along c, 3.48 along a and 1.56 along b, with a root mean square of 3.22. On their own k-mesh, these sums have 0.62 states per eV and atom at the Fermi level.", "The resistivity times λ is 16.4 × 10⁻¹⁶ Ω m² along c, 24.6 along a and 73.6 along b, with a harmonic mean of 26.0.", "These figures aren't quite converged: between the two densest k-meshes that were used, the lowest, the middle and the highest plasma frequency differ by 0.06, 0.17 and 0.17 eV, and their root mean square by 5%."]}, "run_times": {"this_property": ["r²SCAN+rVV10 single point with band energies, 22 runs (8 atoms, 243 k-points): from 13 s (bands at 68 k-points) to 1.8 min (bands at 2,415 k-points) on 16 vCPUs (AMD EPYC), summing to 21 min.", "BoltzTraP2, band interpolation and Boltzmann transport, 5 runs (8 atoms, 4 bands): from 2 s (68 irreducible k-points) to 43 s (2,683 irreducible k-points) on 4 vCPUs (AMD EPYC), summing to 61 s.", "BoltzTraP2, band interpolation and Boltzmann transport, 2 runs (8 atoms, 4 bands): 2.6 min (7,245 irreducible k-points) and 9.8 min (15,504 irreducible k-points) on 32 vCPUs (AMD EPYC).", "Together these used 12 vCPU-hours."]}}